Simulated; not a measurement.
{"formula": "Na2PbPuF8", "space_group": "Pmmm", "property": "effective masses", "method": {"name": "r²SCAN without spin–orbit coupling or phonons, as the bare bands' conductivity masses, averaged over each edge's carriers at 300 K", "program": "The DFT code and BoltzTraP2 26.3.1"}, "notes": ["A carrier's mass is the harmonic mean over directions.", "The distance to the next band is the least at one k-point, among the states within 0.1 eV of the edge.", "A density-of-states mass is that of one band with both spins which would hold as many carriers.", "The moments are held in their order, which a real crystal may have lost at 300 K. Another order, even of nearly the same energy, can halve or double a heavy mass.", "Values are capped at 50 mₑ. A heavier mass is only rough, and the interpolation's noise can make it far too light.", "In reality an actinide's 5f bands are much changed by spin–orbit coupling and by correlation, which are left out, so the figures for any edge that is made of them are only a rough guide.", "Coordinates of k are in the reciprocal axes of the conventional cell.", "The remaining notes are on the crystal's structure and ground state.", "A partly filled 5f shell has several states in r²SCAN, and a calculation can end in one that is up to 0.1 eV per atom above the lowest, with another gap and another ranking of the magnetic orders.", "r²SCAN puts the filled 5f levels of plutonium too high and the empty ones too low, so the real gap may be much wider than r²SCAN's, as it was by 1.5 to 2 eV in our tests of three dioxides.", "r²SCAN can choose the wrong magnetic order, or give one to a crystal that really has none."], "caution": "Some of these results are doubtful; see the notes after them.", "structure": {"cell": {"a": 3.944, "b": 5.637, "c": 7.957}, "sites": [["Na", "2q", 0, 0, 0.2336], ["Pb", "1f", 0.5, 0.5, 0], ["Pu", "1h", 0.5, 0.5, 0.5], ["F", "2m", 0, 0.2424, 0], ["F", "2n", 0, 0.2803, 0.5], ["F", "4v", 0.5, 0.2555, 0.283]], "relaxed_in": "r²SCAN", "starting_structure": "a calculated one from the Alexandria database"}, "values": {"electron_mass_mₑ": 14, "electron_masses_by_direction_mₑ": {"along a": 4.8, "along b": "over 50", "along c": "over 50"}, "electron_density_of_states_mass_mₑ": 10, "effective_density_of_conduction_states_at_300_K_per_cm3": 8.2e+20, "conduction_bottom_at": "zone-boundary point k = (0.5, 0, 0)", "distance_to_the_next_conduction_band_of_its_spin_eV": 0.26, "distance_to_the_conduction_bottom_of_the_other_spin_eV": 0.93, "hole_mass_mₑ": 3.1, "hole_masses_by_direction_mₑ": {"along a": 1.5, "along b": 3.6, "along c": "over 50"}, "hole_density_of_states_mass_mₑ": 4.2, "effective_density_of_valence_states_at_300_K_per_cm3": 2.1e+20, "valence_top_at": "zone-boundary point k = (0.5, 0.5, 0.5)", "distance_to_the_next_valence_band_of_its_spin_eV": 0.5, "distance_to_the_valence_top_of_the_other_spin_eV": 0.01}, "ground_state": {"method": "r²SCAN", "program": "dft", "energy_above_hull_meV_per_atom": 30, "magnetic_order": "ferromagnetic", "kind_of_order_is_decided_in_this_method": false}, "notes_on_the_results": {"notes": ["Electrons, whose edge lies at the zone-boundary point k = (0.5, 0, 0): 4.83 mₑ along a, 180 along b and 27000 along c, with a harmonic mean of 14.1. Their density-of-states mass, that of one band with both spins which would hold as many carriers as all their valleys do, is 10.2 mₑ. At the edge's own wavevector, the next band of its spin lies 0.36 eV higher. Among the states within 0.1 eV of the edge, that vertical distance falls to about 0.26 eV. The other spin's edge lies about 0.93 eV higher.", "Holes, whose edge lies at the zone-boundary point k = (0.5, 0.5, 0.5): 1.47 mₑ along a, 3.62 along b and 240 along c, with a harmonic mean of 3.12. Their density-of-states mass, that of one band with both spins which would hold as many carriers as all their valleys do, is 4.18 mₑ. At the edge's own wavevector, the next band of its spin lies 0.67 eV lower. Among the states within 0.1 eV of the edge, that vertical distance falls to about 0.50 eV. The other spin's edge lies about 0.01 eV lower.", "HSE06 puts the conduction bottom at zone-boundary point k = (0.5, 0, 0.5), so the electrons' masses may differ from these.", "The gap of these bands, 0.93 eV, is well under HSE06's, 2.11, so their edges may be other states than the real ones, or have other shapes.", "The remaining notes are on the crystal's structure and ground state.", "The ground state's moments on plutonium are the spins alone, without the orbital moments that spin–orbit coupling brings. The real moments on plutonium, and their order, may be quite different, or they may vanish.", "The magnetic order is undecided, since the lowest states are too close to rank with confidence."], "on_the_method": {"known_error": "We have no test on magnets or on bands as narrow as its electrons' and holes', whose masses depend strongly on the functional, and whose real carriers often hop as small polarons."}}, "run_times": {"this_property": ["r²SCAN single point with band energies, 6 runs (12 atoms, 240 k-points, spin-polarised): from 22 s (bands at 1 k-point) to 60 s (bands at 320 k-points) on 16 vCPUs (Intel Xeon), summing to 3.7 min.", "BoltzTraP2, band interpolation and Boltzmann transport (12 atoms, 4 bands, 393 irreducible k-points): 5 s on 4 vCPUs (Intel Xeon).", "Together these used 59 vCPU-minutes."]}}